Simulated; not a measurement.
{"formula": "NpB2", "space_group": "P6/mmm", "property": "magnetic ground state among collinear orders", "method": {"name": "r²SCAN", "program": "dft", "known_error": "On compounds of Ce, Yb and the actinides in our tests, it told rightly whether a magnet has a net moment or is an antiferromagnet in 29 of 41, and gave moments to 30 of 43 that have no magnetic order."}, "notes": ["The moments are spins alone, and a site's is that within a sphere whose radius is about 0.4 of its atom's shortest bond.", "The values with spin–orbit coupling rest on a further run, with no atom moved and the spins started along c. All the others leave it out.", "The polarisation is averaged over about 0.1 eV.", "A partly filled 5f shell has several states in r²SCAN, and a calculation can end in one that is up to 0.1 eV per atom above the lowest, with another gap and another ranking of the magnetic orders. In our tests, r²SCAN's volumes for metals with moments on uranium, plutonium or americium ran from 6% too small to 15% too large.", "The moments on neptunium are the spins alone, without the orbital moment, which opposes the spin and is usually as large or larger. The real moments on neptunium, and their order, may be quite different, and in many such metals they vanish.", "The fillings of the 5f orbitals in these states weren't compared, so some of the difference between them may not be a coupling of the spins.", "DFT can miss strong correlation in the 5f bands of neptunium, so the real states at the Fermi level may be quite different.", "r²SCAN can give a metal moments that are too large, or that the real one lacks, and can choose the wrong order."], "caution": "Some of these results are doubtful; see the notes after them.", "values": {"magnetic_order": "ferromagnetic", "kind_of_order_is_decided_in_this_method": true, "net_moment_μB_per_formula_unit": 2.89, "magnetisation_T": 0.97, "site_moments_μB": {"Np": 2.63, "B": -0.05}, "spin_polarisation_at_fermi_level_percent": 31, "with_spin_orbit": {"sizes_of_spin_moments_μB": {"Np": 2.37}, "net_spin_moment_μB_per_formula_unit": 2.62}, "without_it_on_the_same_k_points": {"sizes_of_spin_moments_μB": {"Np": 2.63}, "net_spin_moment_μB_per_formula_unit": 2.89}, "list_of_orders": [{"order": "parallel spins", "energy_meV_per_magnetic_atom": 0}, {"order": "spins opposed in 1/3 of the Np–Np pairs at 3.16 Å and none at 4.03 Å", "energy_meV_per_magnetic_atom": 19.2}, {"order": "spins opposed in 1/3 of the Np–Np pairs at 3.16 Å and all at 4.03 Å", "energy_meV_per_magnetic_atom": 36}, {"order": "spins opposed in none of the Np–Np pairs at 3.16 Å and all at 4.03 Å", "energy_meV_per_magnetic_atom": 41}]}, "measured": ["Measured: saturation moment per atom 0.1 μB (AlB2 type, approximate, magnetization)."], "structure": {"cell": {"a": 3.155, "c": 4.028}, "sites": [["Np", "1a", 0, 0, 0], ["B", "2d", "1/3", "2/3", 0.5]], "relaxed_in": "r²SCAN", "starting_structure": "a measured one from the Crystallography Open Database"}, "ground_state": {"method": "r²SCAN", "program": "dft", "energy_above_hull_meV_per_atom": 0}, "notes_on_the_results": {"notes": ["By their coarse meshes of k-points, the list's energies can be several meV off.", "This is the lowest state found from nine collinear starts. The list's distances and energies, per Np, are from rougher runs with fewer k-points, on the structure relaxed from parallel spins. With the two compared states relaxed and with the full k-points, the best other state of short period (spins opposed in 2/3 of the pairs at 3.16 Å and all at 4.03 Å) lies 39 meV per Np higher. An order that turns over less often, as with two layers up and two down, lies closer to parallel spins, at +19.9 meV per Np with the full k-points, but isn't counted as the best other state. The list leaves out further states, from +55 up."]}}